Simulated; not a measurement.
{"formula": "CuMg30MnO32", "space_group": "P4/mmm", "property": "electric field gradients and quadrupole couplings", "method": {"name": "r²SCAN+U (U = 1.7 eV on Mn)", "program": "dft", "known_error": "In our tests on 74 crystals, none a known magnet or with a U, 83 quadrupole couplings lay typically 10% from the measured ones, but small ones can be far off, and in four salts with nearly degenerate d orbitals Fe's Mössbauer splittings were mostly 1.6 to 3 times too large."}, "notes": ["The gradients are for atoms at rest. Vzz is the tensor's principal value of largest size. A coupling is the size of eQVzz/h, for the isotope's tabulated quadrupole moment Q (Stone, IAEA, INDC(NDS)-0833, 2021). A site's number counts its element's sites in the structure's order.", "The gradients are those of the magnetic state, whose order, uneven filling of the orbitals or slight distortion can give a site a gradient or an asymmetry that the structure's symmetry forbids. Where it makes a site's atoms differ, the largest is given. An NQR line leaves out the hyperfine field of that order, which would split it.", "The remaining notes are on the crystal's structure and ground state.", "r²SCAN binds monovalent Cu in oxides too weakly against divalent Cu and the metal, by about 0.1 eV for each Cu atom in our test against measurement. So it makes Cu₂O unstable against CuO and Cu, though the real one is stable.", "r²SCAN+U can choose the wrong magnetic order, or give one to a crystal that really has none."], "caution": "Some of these results are doubtful; see the notes after them.", "values": {"sites": {"Cu": {"Vzz_1e21_V_per_m2": -23.6, "asymmetry": 0.0, "Vzz_axis": "along c (towards a neighbouring O)", "isotope": "63Cu", "quadrupole_coupling_size_MHz": 126, "highest_NQR_line_MHz": 62.9}, "Mg1": {"Vzz_1e21_V_per_m2": -1.59, "asymmetry": 0.0, "isotope": "25Mg", "quadrupole_coupling_size_MHz": 7.66, "highest_NQR_line_MHz": 2.3}, "Mg2": {"Vzz_1e21_V_per_m2": -0.44, "asymmetry": 0.0, "isotope": "25Mg", "quadrupole_coupling_size_MHz": 2.11, "highest_NQR_line_MHz": 0.632}, "Mg3": {"Vzz_1e21_V_per_m2": 0.45, "asymmetry": 0.72, "isotope": "25Mg", "quadrupole_coupling_size_MHz": 2.18, "highest_NQR_line_MHz": 0.605}, "Mg4": {"Vzz_1e21_V_per_m2": -1.03, "asymmetry": 0.87, "isotope": "25Mg", "quadrupole_coupling_size_MHz": 4.96, "highest_NQR_line_MHz": 1.34}, "Mg5": {"Vzz_1e21_V_per_m2": -0.076, "asymmetry": 0.32, "isotope": "25Mg", "quadrupole_coupling_size_MHz": 0.366, "highest_NQR_line_MHz": 0.108}, "Mg6": {"Vzz_1e21_V_per_m2": 0.33, "asymmetry": 0.27, "isotope": "25Mg", "quadrupole_coupling_size_MHz": 1.57, "highest_NQR_line_MHz": 0.465}, "Mg7": {"Vzz_1e21_V_per_m2": 0.27, "asymmetry": 0.36, "isotope": "25Mg", "quadrupole_coupling_size_MHz": 1.32, "highest_NQR_line_MHz": 0.386}, "Mg8": {"Vzz_1e21_V_per_m2": 0.27, "asymmetry": 0.0, "isotope": "25Mg", "quadrupole_coupling_size_MHz": 1.32, "highest_NQR_line_MHz": 0.396}, "Mn": {"Vzz_1e21_V_per_m2": -0.103, "asymmetry": 0.0, "isotope": "55Mn", "quadrupole_coupling_size_MHz": 0.824, "highest_NQR_line_MHz": 0.247}, "O1": {"Vzz_1e21_V_per_m2": 0.123, "asymmetry": 0.0, "isotope": "17O", "quadrupole_coupling_size_MHz": 0.076, "highest_NQR_line_MHz": 0.023}, "O2": {"Vzz_1e21_V_per_m2": 0.52, "asymmetry": 0.0, "isotope": "17O", "quadrupole_coupling_size_MHz": 0.324, "highest_NQR_line_MHz": 0.097}, "O3": {"Vzz_1e21_V_per_m2": -0.23, "asymmetry": 0.53, "isotope": "17O", "quadrupole_coupling_size_MHz": 0.141, "highest_NQR_line_MHz": 0.04}, "O4": {"Vzz_1e21_V_per_m2": 3.92, "asymmetry": 0.13, "isotope": "17O", "quadrupole_coupling_size_MHz": 2.42, "highest_NQR_line_MHz": 0.725}, "O5": {"Vzz_1e21_V_per_m2": -0.32, "asymmetry": 0.72, "isotope": "17O", "quadrupole_coupling_size_MHz": 0.2, "highest_NQR_line_MHz": 0.055}, "O6": {"Vzz_1e21_V_per_m2": 0.7, "asymmetry": 0.22, "isotope": "17O", "quadrupole_coupling_size_MHz": 0.431, "highest_NQR_line_MHz": 0.128}, "O7": {"Vzz_1e21_V_per_m2": -0.21, "asymmetry": 0.27, "isotope": "17O", "quadrupole_coupling_size_MHz": 0.129, "highest_NQR_line_MHz": 0.038}, "O8": {"Vzz_1e21_V_per_m2": 0.154, "asymmetry": 0.82, "isotope": "17O", "quadrupole_coupling_size_MHz": 0.096, "highest_NQR_line_MHz": 0.026}}}, "structure": {"cell": {"a": 8.406, "c": 8.476}, "sites": [["Cu", "1a", 0, 0, 0], ["Mg", "1b", 0, 0, 0.5], ["Mg", "1d", 0.5, 0.5, 0.5], ["Mg", "2e", 0, 0.5, 0.5], ["Mg", "2f", 0, 0.5, 0], ["Mg", "4j", 0.2483, 0.2483, 0], ["Mg", "4k", 0.2499, 0.2499, 0.5], ["Mg", "8s", 0.2478, 0, 0.2511], ["Mg", "8t", 0.2487, 0.5, 0.2512], ["Mn", "1c", 0.5, 0.5, 0], ["O", "2g", 0, 0, 0.2628], ["O", "2h", 0.5, 0.5, 0.2563], ["O", "4i", 0, 0.5, 0.2493], ["O", "4l", 0.2468, 0, 0], ["O", "4m", 0.2521, 0, 0.5], ["O", "4n", 0.2434, 0.5, 0], ["O", "4o", 0.2494, 0.5, 0.5], ["O", "8r", 0.2501, 0.2501, 0.2492]], "relaxed_in": "r²SCAN+U (U = 1.7 eV on Mn)", "starting_structure": "a calculated one from the Materials Project"}, "ground_state": {"method": "r²SCAN+U", "program": "dft", "energy_above_hull_meV_per_atom": 21, "magnetic_order": "ferrimagnetic", "kind_of_order_is_decided_in_this_method": false}, "notes_on_the_results": {"notes": ["By Löwdin's projections, Cu's d orbitals hold 9.35 electrons, and dxy + dx²−y² − (dxz + dyz)/2 − dz² is −0.62, with z along the axis of Vzz. These counts move charge from anions to cations, so they compare only between sites with like neighbours, and to about 0.03 electron. A positive imbalance makes Vzz more positive, but uneven p orbitals, which aren't counted, often outweigh it.", "Where the asymmetry is near 1, Vzz's sign and axis say little.", "The remaining notes are on the crystal's structure and ground state.", "The magnetic order is undecided, since the lowest states are too close to rank with confidence.", "The crystal has moments on Cu, which has no U, and in our tests on such compounds the gap in r²SCAN+U was typically a third of HSE06's."]}, "run_times": {"this_property": ["r²SCAN+U single point with electric field gradients (64 atoms, 150 k-points, spin-polarised): 2.1 min on 16 vCPUs (Intel Xeon).", "r²SCAN+U single point (64 atoms, 150 k-points, spin-polarised): 3.0 min on 16 vCPUs (Intel Xeon).", "Together these used 81 vCPU-minutes."]}}